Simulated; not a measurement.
{"pair": "Co–Cd", "atomic_numbers": [27, 48], "series": ["Short-range repulsion between Co and another atom", "Short-range repulsion between Cd and another atom"], "about": "The energy of two neutral atoms as they're pushed together, over that of the separate atoms in the same method. It sets how an ion scatters and slows in plasma etching, sputtering and implantation. Each value is that of the lowest electronic state found with the nuclei at rest. A real collision can be too fast to stay in that state, and can eject electrons, and in a solid the neighbours change the last few eV.", "method": "All-electron calculations in PySCF, spin-unrestricted, with scalar relativity (spin-free X2C), Gaussian nuclei, density fitting and no spin–orbit coupling. The basis is Dyall's uncontracted all-electron triple-zeta one, to which we added even-tempered diffuse functions, and d and f functions in its gaps. It has no counterpoise correction. Of the functionals, r²SCAN is the main one, and only ωB97M-V has a term for dispersion.", "search": "At each distance r²SCAN searched the spins and the numbers of filled σ, π, δ and φ orbitals, in the like double-zeta basis, with real orbitals and the symmetry C2v. It moved one electron at a time, tried the neighbouring distances' configurations and orbitals, and tried opposite spins on the two atoms. The other methods ranked up to twelve of its configurations within 2 eV of its lowest, in that basis. Its own lowest few and each of theirs were then run in the triple-zeta basis, where each method gives its lowest. They all start from r²SCAN's orbitals, so they can miss a state that it puts higher or lacks, as where Hartree–Fock would part the two spins further, or slide into another of the same symmetry. No solution's stability was tested, so one may be a saddle point, and too high. For each free atom, up to eight within 2 eV were run in every method. A d-block atom was also run from every high-spin filling of its s and d orbitals, and of their hybrids. Under about 100 eV, Hartree–Fock then made a like search of its own for the pair, and gives the lower of its two results. MP2 and CCSD(T) weren't run on that search's states.", "correlated_methods": "CCSD(T) is unrestricted MP2 in the triple-zeta basis, plus the difference between CCSD(T) and MP2 in the double-zeta one, without its highest empty orbitals. For the pair it's the lowest over the configurations that are lowest in r²SCAN, ωB97M-V or MP2. A run with an amplitude over 0.6 has broken down, and isn't counted, for the pair or for an atom. CCSD(T) also needs the same Hartree–Fock determinant in both bases. So under 100 eV it isn't given where a jump in the difference between their MP2 correlation energies suggests otherwise, as at about 0.2% of points. MP2 and CCSD(T) correlate the outer 21 of the 75 electrons, and are given only at distances where a gap still lies between those and the rest. In MP2 tests of four heavy pairs that freeze shallow shells, that raised the repulsion by up to 4% at 20 to 110 eV, and by up to 16% at a few eV.", "formulas": "ZBL, Kr–C and Molière aren't calculations of this pair. They're the general screened Coulomb formulas that simulators of sputtering and implantation use, with the last two on Firsov's screening length, as in SDTrimSP's manual (Mutzke et al., report IPP 2019-02).", "numerical_checks": "A sample of 89 pairs was searched again, about twice as widely. Atoms with open d shells are the hardest to search, and there is one such atom in 39 of those pairs, and two in 14. Of the sample's 1845 distances, the second search was over 0.05 eV lower at 5 (at worst by 0.08 eV, for Mg–La at 2.2 Å, or 4% of its energy of 2.11 eV), and the first at 4 (at worst by 0.12 eV, for Br–Zr at 2 Å, or 7.1% of its energy of -1.67 eV). At 24 test geometries of 12 pairs, a much finer grid, exact integrals on the same density, and dropping fewer nearly dependent functions each moved r²SCAN's repulsion by at most 0.004 eV, and at most 0.7%.", "lab_check": "This sort of pair hasn't been checked against measurements, which we have only for pairs of noble gases. Pairs of noble gases missed our check against 26 curves of 14 pairs, which were fitted to the scattering of fast beams between 1954 and 1974, and mostly come from one review (Leonas, Sov. Phys. Usp. 15, 266 (1973)). At the middles of those curves, from 0.4 to 78 eV, r²SCAN's closest approach is off by a mean 5.4% (the mark was 5%, the signed mean is +3.7% and the worst 13%), CCSD(T)'s by 5.4% and the ZBL formula's by 9.7%. In its changes between pairs, of a mean 0.61 Å, r²SCAN is off by 21% (the mark was a third), with the right sign in 219 of the 222 over 0.1 Å.", "doubts": ["CCSD(T) puts the free Co atom's configuration that is lowest in r²SCAN 0.7 eV over another. So the two methods' curves end in unlike atoms, and r²SCAN's last few eV are less sure, as are the formulas' errors against them.", "Some of these results are doubtful; see the notes after them."], "free_atoms_in_r²SCAN": {"Co": {"spin": 3, "highest_filled_level_eV": -4.22}, "Cd": {"spin": 0, "highest_filled_level_eV": -5.84}}, "energies_eV": [{"distance_Å": 0.3, "r²SCAN": 8220.4, "LDA": 8200.5, "PBE0": 8216.0, "ωB97M-V": 8220.6, "Hartree–Fock": 8228.2, "ZBL": 8346.0, "Kr–C": 8100.7, "Molière": 8492.4}, {"distance_Å": 0.35, "r²SCAN": 5532.7, "LDA": 5516.1, "PBE0": 5529.3, "ωB97M-V": 5533.0, "Hartree–Fock": 5539.3, "ZBL": 5619.7, "Kr–C": 5463.4, "Molière": 5976.8}, {"distance_Å": 0.4, "r²SCAN": 3848.2, "LDA": 3833.8, "PBE0": 3845.3, "ωB97M-V": 3848.8, "Hartree–Fock": 3854.1, "ZBL": 3914.7, "Kr–C": 3802.5, "Molière": 4340.7}, {"distance_Å": 0.45, "r²SCAN": 2771.0, "LDA": 2758.9, "PBE0": 2769.2, "ωB97M-V": 2772.5, "Hartree–Fock": 2777.9, "ZBL": 2802.3, "Kr–C": 2714.5, "Molière": 3224.2}, {"distance_Å": 0.5, "r²SCAN": 2024.5, "LDA": 2014.3, "PBE0": 2023.2, "ωB97M-V": 2025.8, "Hartree–Fock": 2032.0, "ZBL": 2051.1, "Kr–C": 1978.9, "Molière": 2434.9}, {"distance_Å": 0.6, "r²SCAN": 1064.0, "LDA": 1057.0, "PBE0": 1063.2, "ωB97M-V": 1065.3, "Hartree–Fock": 1068.7, "ZBL": 1157.5, "Kr–C": 1106.4, "Molière": 1438.2}, {"distance_Å": 0.7, "r²SCAN": 594.2, "LDA": 589.0, "PBE0": 594.0, "ωB97M-V": 595.6, "Hartree–Fock": 599.1, "ZBL": 688.4, "Kr–C": 651.9, "Molière": 877.2}, {"distance_Å": 0.8, "r²SCAN": 355.5, "LDA": 351.3, "PBE0": 355.6, "ωB97M-V": 356.9, "Hartree–Fock": 361.1, "MP2": 357.0, "CCSD(T)": 357.7, "ZBL": 425.6, "Kr–C": 399.3, "Molière": 547.0}, {"distance_Å": 0.9, "r²SCAN": 223.7, "LDA": 219.9, "PBE0": 224.2, "ωB97M-V": 225.2, "Hartree–Fock": 229.9, "MP2": 225.6, "CCSD(T)": 226.4, "ZBL": 271.2, "Kr–C": 251.8, "Molière": 346.7}, {"distance_Å": 1.0, "r²SCAN": 144.2, "LDA": 140.9, "PBE0": 145.0, "ωB97M-V": 145.9, "Hartree–Fock": 150.1, "MP2": 145.6, "CCSD(T)": 146.8, "ZBL": 177.2, "Kr–C": 162.3, "Molière": 222.5}, {"distance_Å": 1.1, "r²SCAN": 93.73, "LDA": 90.79, "PBE0": 94.46, "ωB97M-V": 95.26, "Hartree–Fock": 100.1, "MP2": 94.58, "CCSD(T)": 95.9, "ZBL": 118.3, "Kr–C": 106.4, "Molière": 144.3}, {"distance_Å": 1.2, "r²SCAN": 60.85, "LDA": 57.98, "PBE0": 61.78, "ωB97M-V": 62.42, "Hartree–Fock": 67.45, "MP2": 61.51, "CCSD(T)": 62.79, "ZBL": 80.49, "Kr–C": 70.64, "Molière": 94.32}, {"distance_Å": 1.3, "r²SCAN": 39.51, "LDA": 36.82, "PBE0": 40.45, "ωB97M-V": 40.99, "Hartree–Fock": 45.55, "MP2": 40.42, "CCSD(T)": 41.21, "ZBL": 55.71, "Kr–C": 47.38, "Molière": 62.1}, {"distance_Å": 1.4, "r²SCAN": 25.84, "LDA": 23.35, "PBE0": 26.8, "ωB97M-V": 27.26, "Hartree–Fock": 31.1, "MP2": 26.86, "CCSD(T)": 27.44, "ZBL": 39.17, "Kr–C": 32.03, "Molière": 41.13}, {"distance_Å": 1.5, "r²SCAN": 16.65, "LDA": 14.73, "PBE0": 17.53, "ωB97M-V": 17.96, "Hartree–Fock": 21.3, "MP2": 17.43, "CCSD(T)": 18.04, "ZBL": 27.94, "Kr–C": 21.79, "Molière": 27.38}, {"distance_Å": 1.6, "r²SCAN": 10.53, "LDA": 9.069, "PBE0": 11.35, "ωB97M-V": 11.73, "Hartree–Fock": 14.8, "MP2": 11.15, "CCSD(T)": 11.82, "ZBL": 20.2, "Kr–C": 14.91, "Molière": 18.31}, {"distance_Å": 1.8, "r²SCAN": 3.789, "LDA": 3.105, "PBE0": 4.513, "ωB97M-V": 4.943, "Hartree–Fock": 7.628, "MP2": 4.34, "CCSD(T)": 5.02, "ZBL": 10.93, "Kr–C": 7.069, "Molière": 8.278}, {"distance_Å": 2.0, "r²SCAN": 0.895, "LDA": 0.387, "PBE0": 1.534, "ωB97M-V": 1.919, "Hartree–Fock": 4.197, "MP2": 1.424, "CCSD(T)": 2.049, "ZBL": 6.154, "Kr–C": 3.398, "Molière": 3.79}, {"distance_Å": 2.2, "r²SCAN": -0.275, "LDA": -0.658, "PBE0": 0.282, "ωB97M-V": 0.636, "Hartree–Fock": 2.379, "MP2": 0.242, "CCSD(T)": 0.814, "ZBL": 3.574, "Kr–C": 1.65, "Molière": 1.753}, {"distance_Å": 2.4, "r²SCAN": -0.661, "LDA": -0.957, "PBE0": -0.183, "ωB97M-V": 0.152, "Hartree–Fock": 1.358, "MP2": -0.163, "CCSD(T)": 0.365, "ZBL": 2.127, "Kr–C": 0.809, "Molière": 0.817}], "closest_approach": {"about": "The turning point of a head-on collision with that energy in the centre-of-mass frame, by interpolating each method's energies.", "values": [{"energy_eV": 1, "distance_Å": {"r²SCAN": 1.988, "LDA": 1.936, "PBE0": 2.064, "ωB97M-V": 2.123, "MP2": 2.052, "CCSD(T)": 2.153, "ZBL": 2.704, "Kr–C": 2.34, "Molière": 2.347}, "formulas'_errors_in_%_of_r²SCAN's_distance": {"ZBL": 36.0, "Kr–C": 17.7, "Molière": 18.0}, "of_the_methods_but_Hartree–Fock": {"spread_in_%_of_r²SCAN's_distance": 11.0, "against_ZBL": "all stop the atoms closer together"}}, {"energy_eV": 3, "distance_Å": {"r²SCAN": 1.84, "LDA": 1.805, "PBE0": 1.881, "ωB97M-V": 1.909, "Hartree–Fock": 2.118, "MP2": 1.871, "CCSD(T)": 1.916, "ZBL": 2.267, "Kr–C": 2.034, "Molière": 2.06}, "formulas'_errors_in_%_of_r²SCAN's_distance": {"ZBL": 23.2, "Kr–C": 10.6, "Molière": 12.0}, "of_the_methods_but_Hartree–Fock": {"spread_in_%_of_r²SCAN's_distance": 6.0, "against_ZBL": "all stop the atoms closer together"}}, {"energy_eV": 10, "distance_Å": {"r²SCAN": 1.611, "LDA": 1.58, "PBE0": 1.628, "ωB97M-V": 1.637, "Hartree–Fock": 1.716, "MP2": 1.624, "CCSD(T)": 1.639, "ZBL": 1.83, "Kr–C": 1.707, "Molière": 1.752}, "formulas'_errors_in_%_of_r²SCAN's_distance": {"ZBL": 13.6, "Kr–C": 5.9, "Molière": 8.8}, "of_the_methods_but_Hartree–Fock": {"spread_in_%_of_r²SCAN's_distance": 3.7, "against_ZBL": "all stop the atoms closer together"}}, {"energy_eV": 30, "distance_Å": {"r²SCAN": 1.365, "LDA": 1.345, "PBE0": 1.373, "ωB97M-V": 1.377, "Hartree–Fock": 1.41, "MP2": 1.373, "CCSD(T)": 1.378, "ZBL": 1.479, "Kr–C": 1.417, "Molière": 1.477}, "formulas'_errors_in_%_of_r²SCAN's_distance": {"ZBL": 8.3, "Kr–C": 3.8, "Molière": 8.2}, "of_the_methods_but_Hartree–Fock": {"spread_in_%_of_r²SCAN's_distance": 2.4, "against_ZBL": "all stop the atoms closer together"}}, {"energy_eV": 100, "distance_Å": {"r²SCAN": 1.085, "LDA": 1.078, "PBE0": 1.087, "ωB97M-V": 1.089, "Hartree–Fock": 1.1, "MP2": 1.087, "CCSD(T)": 1.09, "ZBL": 1.143, "Kr–C": 1.115, "Molière": 1.186}, "formulas'_errors_in_%_of_r²SCAN's_distance": {"ZBL": 5.4, "Kr–C": 2.8, "Molière": 9.3}, "of_the_methods_but_Hartree–Fock": {"spread_in_%_of_r²SCAN's_distance": 1.1, "against_ZBL": "all stop the atoms closer together"}}, {"energy_eV": 300, "distance_Å": {"r²SCAN": 0.836, "LDA": 0.833, "PBE0": 0.836, "ωB97M-V": 0.837, "Hartree–Fock": 0.84, "MP2": 0.837, "CCSD(T)": 0.838, "ZBL": 0.877, "Kr–C": 0.861, "Molière": 0.932}, "formulas'_errors_in_%_of_r²SCAN's_distance": {"ZBL": 5.0, "Kr–C": 3.1, "Molière": 11.6}, "of_the_methods_but_Hartree–Fock": {"spread_in_%_of_r²SCAN's_distance": 0.6, "against_ZBL": "all stop the atoms closer together"}}, {"energy_eV": 1000, "distance_Å": {"r²SCAN": 0.61, "LDA": 0.609, "PBE0": 0.61, "ωB97M-V": 0.61, "Hartree–Fock": 0.611, "ZBL": 0.627, "Kr–C": 0.618, "Molière": 0.673}, "formulas'_errors_in_%_of_r²SCAN's_distance": {"ZBL": 2.8, "Kr–C": 1.4, "Molière": 10.3}, "of_the_methods_but_Hartree–Fock": {"spread_in_%_of_r²SCAN's_distance": 0.2, "against_ZBL": "all stop the atoms closer together"}}, {"energy_eV": 3000, "distance_Å": {"r²SCAN": 0.4376, "LDA": 0.437, "PBE0": 0.4375, "ωB97M-V": 0.4377, "Hartree–Fock": 0.438, "ZBL": 0.4395, "Kr–C": 0.4348, "Molière": 0.4626}, "formulas'_errors_in_%_of_r²SCAN's_distance": {"ZBL": 0.4, "Kr–C": -0.6, "Molière": 5.7}, "of_the_methods_but_Hartree–Fock": {"spread_in_%_of_r²SCAN's_distance": 0.2, "against_ZBL": "all stop the atoms closer together"}}]}, "momentum_transfer_cross_section": {"about": "The classical scattering integral of 1 − cos θ over the impact area, at that energy in the centre-of-mass frame, by our own quadrature. A calculated curve counts only where it's positive, so the pair's attraction is left out. The nuclear stopping is the energy that the moving atom loses to one at rest, integrated over the impact area, and so is that area times half its loss in a head-on collision. It's for the elements' mean masses, and leaves out electronic stopping.", "values": [{"energy_eV": 100, "area_Å²": {"r²SCAN": 4.29, "LDA": 4.22, "PBE0": 4.31, "ωB97M-V": 4.32, "MP2": 4.31, "CCSD(T)": 4.33, "ZBL": 4.79, "Kr–C": 4.53, "Molière": 5.05}, "formulas'_errors_in_%_of_r²SCAN's_area": {"ZBL": 11.7, "Kr–C": 5.5, "Molière": 17.7}, "nuclear_stopping": {"Co on Cd": {"energy_in_the_laboratory_eV": 152, "eV_Å²": {"r²SCAN": 295.0, "ZBL": 330.0}}, "Cd on Co": {"energy_in_the_laboratory_eV": 291, "eV_Å²": {"r²SCAN": 563.0, "ZBL": 629.0}}}}, {"energy_eV": 300, "area_Å²": {"r²SCAN": 2.64, "LDA": 2.62, "PBE0": 2.65, "ωB97M-V": 2.65, "MP2": 2.65, "CCSD(T)": 2.66, "ZBL": 2.9, "Kr–C": 2.79, "Molière": 3.23}, "formulas'_errors_in_%_of_r²SCAN's_area": {"ZBL": 9.5, "Kr–C": 5.4, "Molière": 22.0}, "nuclear_stopping": {"Co on Cd": {"energy_in_the_laboratory_eV": 457, "eV_Å²": {"r²SCAN": 546.0, "ZBL": 597.0}}, "Cd on Co": {"energy_in_the_laboratory_eV": 872, "eV_Å²": {"r²SCAN": 1040.0, "ZBL": 1140.0}}}}, {"energy_eV": 1000, "area_Å²": {"r²SCAN": 1.43, "LDA": 1.42, "PBE0": 1.43, "ωB97M-V": 1.43, "ZBL": 1.54, "Kr–C": 1.49, "Molière": 1.77}, "formulas'_errors_in_%_of_r²SCAN's_area": {"ZBL": 7.9, "Kr–C": 4.8, "Molière": 24.3}, "nuclear_stopping": {"Co on Cd": {"energy_in_the_laboratory_eV": 1524, "eV_Å²": {"r²SCAN": 981.0, "ZBL": 1060.0}}, "Cd on Co": {"energy_in_the_laboratory_eV": 2907, "eV_Å²": {"r²SCAN": 1870.0, "ZBL": 2020.0}}}}, {"energy_eV": 3000, "area_Å²": {"r²SCAN": 0.774, "LDA": 0.771, "PBE0": 0.773, "ωB97M-V": 0.774, "ZBL": 0.79, "Kr–C": 0.771, "Molière": 0.898}, "formulas'_errors_in_%_of_r²SCAN's_area": {"ZBL": 2.1, "Kr–C": -0.3, "Molière": 16.1}, "nuclear_stopping": {"Co on Cd": {"energy_in_the_laboratory_eV": 4573, "eV_Å²": {"r²SCAN": 1600.0, "ZBL": 1630.0}}, "Cd on Co": {"energy_in_the_laboratory_eV": 8722, "eV_Å²": {"r²SCAN": 3050.0, "ZBL": 3110.0}}}}]}, "electronic_states": {"about": "In r²SCAN. The screening is the energy as a share of the bare nuclei's repulsion. The spin is the excess of electrons with one spin over those with the other, or 2S. Where S² is well over S(S + 1), the determinant mixes several spin states, and its spin needn't be the true ground state's. Other methods' spins are given where their lowest configuration's differs. A dipole is positive if the second atom's end is. The next configuration's energy is over the lowest's, and is given only where one that was run lies within 1 eV. It has to differ in its numbers of σ, π, δ or φ electrons, or of doubly filled orbitals.", "values": [{"distance_Å": 0.3, "screening": 0.132, "electrons": "30 σ, 32 π, 12 δ, 1 φ", "spin": 1, "S²": 0.75, "highest_filled_level_eV": -5.99, "dipole_D": 1.37, "starts_tried": 7}, {"distance_Å": 0.35, "screening": 0.104, "electrons": "30 σ, 32 π, 12 δ, 1 φ", "spin": 1, "S²": 0.75, "highest_filled_level_eV": -2.01, "dipole_D": 1.5, "starts_tried": 9}, {"distance_Å": 0.4, "screening": 0.0825, "electrons": "30 σ, 33 π, 12 δ", "spin": 1, "S²": 0.77, "highest_filled_level_eV": -5.72, "dipole_D": 1.92, "next_configuration_eV": 0.4, "starts_tried": 13}, {"distance_Å": 0.45, "screening": 0.0668, "electrons": "29 σ, 34 π, 12 δ", "spin": 3, "S²": 3.76, "highest_filled_level_eV": -4.96, "dipole_D": 1.09, "spin_in_other_methods": {"LDA": 1, "PBE0": 1, "ωB97M-V": 1}, "next_configuration_eV": 0.09, "starts_tried": 14}, {"distance_Å": 0.5, "screening": 0.0542, "electrons": "31 σ, 32 π, 12 δ", "spin": 1, "S²": 0.76, "highest_filled_level_eV": -5.61, "dipole_D": 0.7, "starts_tried": 12}, {"distance_Å": 0.6, "screening": 0.0342, "electrons": "31 σ, 32 π, 12 δ", "spin": 1, "S²": 0.76, "highest_filled_level_eV": -5.16, "dipole_D": 1.44, "starts_tried": 11}, {"distance_Å": 0.7, "screening": 0.0223, "electrons": "31 σ, 32 π, 12 δ", "spin": 1, "S²": 0.77, "highest_filled_level_eV": -5.09, "dipole_D": 1.65, "starts_tried": 10}, {"distance_Å": 0.8, "screening": 0.0152, "electrons": "31 σ, 32 π, 12 δ", "spin": 1, "S²": 0.78, "highest_filled_level_eV": -5.03, "dipole_D": 2.03, "starts_tried": 13}, {"distance_Å": 0.9, "screening": 0.0108, "electrons": "31 σ, 32 π, 12 δ", "spin": 1, "S²": 1.17, "highest_filled_level_eV": -4.88, "dipole_D": 2.24, "next_configuration_eV": 0.55, "starts_tried": 15}, {"distance_Å": 1.0, "screening": 0.00773, "electrons": "31 σ, 32 π, 12 δ", "spin": 1, "S²": 1.93, "highest_filled_level_eV": -4.72, "dipole_D": 1.89, "spin_in_other_methods": {"Hartree–Fock": 5, "MP2": 3}, "next_configuration_eV": 0.14, "starts_tried": 17}, {"distance_Å": 1.1, "screening": 0.00552, "electrons": "31 σ, 32 π, 12 δ", "spin": 3, "S²": 3.77, "highest_filled_level_eV": -4.84, "dipole_D": -0.01, "spin_in_other_methods": {"LDA": 1}, "next_configuration_eV": 0.06, "starts_tried": 19}, {"distance_Å": 1.2, "screening": 0.00391, "electrons": "31 σ, 32 π, 12 δ", "spin": 1, "S²": 0.98, "highest_filled_level_eV": -4.09, "dipole_D": -0.52, "spin_in_other_methods": {"Hartree–Fock": 3}, "next_configuration_eV": 0.31, "starts_tried": 19}, {"distance_Å": 1.3, "screening": 0.00275, "electrons": "31 σ, 32 π, 12 δ", "spin": 1, "S²": 0.77, "highest_filled_level_eV": -4.01, "dipole_D": -1.0, "spin_in_other_methods": {"Hartree–Fock": 5}, "next_configuration_eV": 0.36, "starts_tried": 18}, {"distance_Å": 1.4, "screening": 0.00194, "electrons": "31 σ, 32 π, 12 δ", "spin": 1, "S²": 0.76, "highest_filled_level_eV": -3.6, "dipole_D": -1.38, "spin_in_other_methods": {"Hartree–Fock": 5, "MP2": 3}, "next_configuration_eV": 0.19, "starts_tried": 26}, {"distance_Å": 1.5, "screening": 0.00134, "electrons": "32 σ, 32 π, 11 δ", "spin": 1, "S²": 1.45, "highest_filled_level_eV": -3.85, "dipole_D": -0.33, "spin_in_other_methods": {"Hartree–Fock": 3, "MP2": 3}, "next_configuration_eV": 0.13, "starts_tried": 24}, {"distance_Å": 1.6, "screening": 0.000903, "electrons": "32 σ, 32 π, 11 δ", "spin": 1, "S²": 1.53, "highest_filled_level_eV": -3.87, "dipole_D": -0.05, "spin_in_other_methods": {"PBE0": 3, "Hartree–Fock": 3, "MP2": 3}, "next_configuration_eV": 0.35, "starts_tried": 19}, {"distance_Å": 1.8, "screening": 0.000365, "electrons": "32 σ, 32 π, 11 δ", "spin": 3, "S²": 3.79, "highest_filled_level_eV": -4.05, "dipole_D": 0.07, "spin_in_other_methods": {"Hartree–Fock": 5}, "next_configuration_eV": 0.29, "starts_tried": 25}, {"distance_Å": 2.0, "screening": 9.59e-05, "electrons": "32 σ, 32 π, 11 δ", "spin": 3, "S²": 3.79, "highest_filled_level_eV": -4.17, "dipole_D": 0.11, "spin_in_other_methods": {"Hartree–Fock": 5}, "next_configuration_eV": 0.22, "starts_tried": 23}, {"distance_Å": 2.2, "screening": -3.24e-05, "electrons": "32 σ, 32 π, 11 δ", "spin": 3, "S²": 3.8, "highest_filled_level_eV": -4.18, "dipole_D": 0.21, "next_configuration_eV": 0.16, "starts_tried": 25}, {"distance_Å": 2.4, "screening": -8.51e-05, "electrons": "32 σ, 32 π, 11 δ", "spin": 3, "S²": 3.8, "highest_filled_level_eV": -3.94, "dipole_D": 0.32, "next_configuration_eV": 0.11, "starts_tried": 31}]}, "convergence_with_the_basis": [{"distance_Å": 0.45, "r²SCAN_eV": {"double_zeta": 2813.2, "triple_zeta": 2771.0, "quadruple_zeta": 2763.0}, "triple_over_quadruple_in_%": 0.3}, {"distance_Å": 0.8, "r²SCAN_eV": {"double_zeta": 363.0, "triple_zeta": 355.5, "quadruple_zeta": 354.1}, "triple_over_quadruple_in_%": 0.4}, {"distance_Å": 1.4, "r²SCAN_eV": {"double_zeta": 26.2, "triple_zeta": 25.84, "quadruple_zeta": 25.8}, "triple_over_quadruple_in_%": 0.2}, {"distance_Å": 1.8, "r²SCAN_eV": {"double_zeta": 3.867, "triple_zeta": 3.789, "quadruple_zeta": 3.794}, "triple_over_quadruple_in_%": -0.1}], "against_VASP": {"about": "How close VASP's PAW files can come. These are other runs than those above: r²SCAN without spin and with Fermi smearing of 0.3 eV, for the pair and its atoms, so that both codes treat spin and occupations alike. The values are free energies. VASP had its PBE-made files, a cubic box of 11 Å and the stated cutoff. Its error is against PySCF with all electrons, and includes those of its frozen cores, its overlapping spheres, its cutoff and its box, and that of PySCF's basis. The box's reached 3.5% in tests with Cs, at 3 eV. VASP's error is given as a percentage only where the all-electron repulsion is over 3 eV. A null is a run that didn't converge or finish, as VASP's may not where its spheres overlap far.", "values": [{"distance_Å": 1.0, "all_electrons_eV": 142.4, "VASP_eV": {"Co and Cd at 400 eV": 93.9, "Co_pv and Cd at 400 eV": 156.4, "Co_sv_GW and Cd_sv_GW at 900 eV": 165.8}, "error_in_%": {"Co and Cd at 400 eV": -34.0, "Co_pv and Cd at 400 eV": 9.8, "Co_sv_GW and Cd_sv_GW at 900 eV": 16.5}}, {"distance_Å": 1.1, "all_electrons_eV": 91.75, "VASP_eV": {"Co and Cd at 400 eV": 62.41, "Co_pv and Cd at 400 eV": 95.68, "Co_sv_GW and Cd_sv_GW at 900 eV": 99.26}, "error_in_%": {"Co and Cd at 400 eV": -32.0, "Co_pv and Cd at 400 eV": 4.3, "Co_sv_GW and Cd_sv_GW at 900 eV": 8.2}}, {"distance_Å": 1.2, "all_electrons_eV": 58.9, "VASP_eV": {"Co and Cd at 400 eV": 42.61, "Co_pv and Cd at 400 eV": 59.4, "Co_sv_GW and Cd_sv_GW at 900 eV": 61.26}, "error_in_%": {"Co and Cd at 400 eV": -27.7, "Co_pv and Cd at 400 eV": 0.9, "Co_sv_GW and Cd_sv_GW at 900 eV": 4.0}}, {"distance_Å": 1.3, "all_electrons_eV": 37.68, "VASP_eV": {"Co and Cd at 400 eV": 29.57, "Co_pv and Cd at 400 eV": 37.68, "Co_sv_GW and Cd_sv_GW at 900 eV": 38.47}, "error_in_%": {"Co and Cd at 400 eV": -21.5, "Co_pv and Cd at 400 eV": 0.0, "Co_sv_GW and Cd_sv_GW at 900 eV": 2.1}}, {"distance_Å": 1.4, "all_electrons_eV": 24.05, "VASP_eV": {"Co and Cd at 400 eV": 20.44, "Co_pv and Cd at 400 eV": 24.33, "Co_sv_GW and Cd_sv_GW at 900 eV": 24.31}, "error_in_%": {"Co and Cd at 400 eV": -15.0, "Co_pv and Cd at 400 eV": 1.1, "Co_sv_GW and Cd_sv_GW at 900 eV": 1.1}}, {"distance_Å": 1.5, "all_electrons_eV": 15.2, "VASP_eV": {"Co and Cd at 400 eV": 13.83, "Co_pv and Cd at 400 eV": 15.74, "Co_sv_GW and Cd_sv_GW at 900 eV": 15.32}, "error_in_%": {"Co and Cd at 400 eV": -9.0, "Co_pv and Cd at 400 eV": 3.6, "Co_sv_GW and Cd_sv_GW at 900 eV": 0.8}}, {"distance_Å": 1.6, "all_electrons_eV": 9.393, "VASP_eV": {"Co and Cd at 400 eV": 9.043, "Co_pv and Cd at 400 eV": 9.996, "Co_sv_GW and Cd_sv_GW at 900 eV": 9.473}, "error_in_%": {"Co and Cd at 400 eV": -3.7, "Co_pv and Cd at 400 eV": 6.4, "Co_sv_GW and Cd_sv_GW at 900 eV": 0.8}}, {"distance_Å": 1.8, "all_electrons_eV": 3.094, "VASP_eV": {"Co and Cd at 400 eV": 3.263, "Co_pv and Cd at 400 eV": 3.464, "Co_sv_GW and Cd_sv_GW at 900 eV": 3.126}, "error_in_%": {"Co and Cd at 400 eV": 5.5, "Co_pv and Cd at 400 eV": 12.0, "Co_sv_GW and Cd_sv_GW at 900 eV": 1.0}}, {"distance_Å": 2.0, "all_electrons_eV": 0.457, "VASP_eV": {"Co and Cd at 400 eV": 0.581, "Co_pv and Cd at 400 eV": 0.606, "Co_sv_GW and Cd_sv_GW at 900 eV": 0.473}}, {"distance_Å": 2.2, "all_electrons_eV": -0.561, "VASP_eV": {"Co and Cd at 400 eV": -0.503, "Co_pv and Cd at 400 eV": -0.501, "Co_sv_GW and Cd_sv_GW at 900 eV": -0.547}}]}, "notes_on_the_results": {"doubts": ["At 1.3, 1.4 Å a coupled-cluster amplitude is over 0.25, so one determinant describes the pair poorly, and MP2 and CCSD(T) are less sure there."]}, "run_times": ["a free atom's levels in PySCF, in r²SCAN and then Hartree–Fock, to choose its frozen core, 2 runs (1 atoms): 3 to 7 s each on 16 vCPUs (AMD EPYC).", "all-electron runs of a free atom in PySCF: a search of its configurations in r²SCAN, and then LDA, PBE0, ωB97M-V, Hartree–Fock, MP2 and CCSD(T), 2 runs (1 atoms): 19 to 96 s each on 16 vCPUs (Intel Xeon).", "all-electron runs of the pair at each distance in PySCF: a search of its configurations in r²SCAN, and then LDA, PBE0, ωB97M-V, Hartree–Fock, MP2 and CCSD(T) (2 atoms): 5,271 s on 32 vCPUs (Intel Xeon).", "a search of the pair's configurations, in all-electron Hartree–Fock in PySCF (2 atoms): 2,375 s on 16 vCPUs (AMD EPYC).", "all-electron runs of a free atom in PySCF, from each high-spin filling of its s and d orbitals: r²SCAN, LDA, PBE0, ωB97M-V, Hartree–Fock, MP2 and CCSD(T) (1 atoms): 125 s on 16 vCPUs (AMD EPYC).", "all-electron r²SCAN single points without spin in PySCF, of the pair and its atoms (2 atoms): 314 s on 16 vCPUs (AMD EPYC)."]}